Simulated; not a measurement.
{"formula": "PtAuZn2", "space_group": "Pmmm", "property": "Bader charges", "method": {"name": "r²SCAN, with Bader's analysis of the density", "program": "our DFT code", "known_error": "In our tests on over 100 crystals, our DFT code's and VASP's mean charges of an element differed by 0.01 e in the median, and by about 0.3 e at most, in perchlorates, where our DFT code's match a calculation with all the electrons."}, "notes": ["A Bader charge is not an oxidation state: in a salt it's usually smaller, and in an alloy it also counts how the atoms share the space.", "Our own script averages the atoms' charges, and gives any maximum of the density on a bond between two like atoms of a non-metal or metalloid to those atoms.", "Electrons between the atoms, as in an electride, count as an atom's unless the density has a maximum there.", "The values leave out spin–orbit coupling."], "values": {"mean_charges_e": {"Pt": -0.71, "Au": -0.53, "Zn": 0.62}, "mean_basin_volumes_Å3": {"Pt": 18.6, "Au": 19.1, "Zn": 10.8}}, "structure": {"cell": {"a": 2.884, "b": 3.651, "c": 5.646}, "sites": [["Pt", "1a", 0, 0, 0], ["Au", "1c", 0, 0, 0.5], ["Zn", "2t", 0.5, 0.5, 0.2371]], "relaxed_in": "r²SCAN", "starting_structure": "a calculated one from the Alexandria database"}, "ground_state": {"method": "r²SCAN", "program": "our DFT code", "energy_above_hull_meV_per_atom": 19, "magnetic_order": "none"}, "run_times": {"this_property": ["Our DFT code, r²SCAN single point with Bader charges (4 atoms, 3,528 k-points): 34 s on 4 vCPUs (AMD EPYC)."]}}